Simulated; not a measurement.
{"formula": "Mg2Pt2Al3", "space_group": "C2/m", "property": "electric field gradients and quadrupole couplings", "method": {"name": "r²SCAN", "program": "dft", "known_error": "These runs use's own PAW data, which differ from the ground state's."}, "notes": ["The gradients are for atoms at rest. Vzz is the tensor's principal value of largest size. A coupling is the size of eQVzz/h, for the isotope's tabulated quadrupole moment Q (Stone, IAEA, INDC(NDS)-0833, 2021). A site's number counts its element's sites in the structure's order.", "Spin–orbit coupling is left out, which can move the gradients at and beside Pt. In our tests it moved some heavy elements' by next to nothing, and Bi's in Bi₂Se₃ by over half.", "We haven't compared a gradient at Pt with measurement, so the known error doesn't cover it."], "caution": "Some of these results are doubtful; see the notes after them.", "values": {"sites": {"Mg": {"Vzz_1e21_V_per_m2": -2.0, "asymmetry": 0.48, "isotope": "25Mg", "quadrupole_coupling_size_MHz": 9.62, "highest_NQR_line_MHz": 2.77}, "Pt": {"Vzz_1e21_V_per_m2": 14.7, "asymmetry": 0.8, "Vzz_axis": "at 81° to its shortest bond (to Al)"}, "Al1": {"Vzz_1e21_V_per_m2": 5.8, "asymmetry": 0.7, "isotope": "27Al", "quadrupole_coupling_size_MHz": 20.6, "highest_NQR_line_MHz": 5.71}, "Al2": {"Vzz_1e21_V_per_m2": 2.21, "asymmetry": 0.93, "isotope": "27Al", "quadrupole_coupling_size_MHz": 7.85, "highest_NQR_line_MHz": 2.1}}}, "structure": {"cell": {"a": 9.42, "b": 4.07, "c": 6.76, "beta": 112.18}, "sites": [["Mg", "4i", 0.3437, 0, 0.2002], ["Pt", "4i", 0.3669, 0, 0.7908], ["Al", "2a", 0, 0, 0], ["Al", "4i", 0.136, 0, 0.4491]], "relaxed_in": "r²SCAN", "starting_structure": "a calculated one from the Alexandria database"}, "ground_state": {"method": "r²SCAN", "program": "dft", "energy_above_hull_meV_per_atom": 17, "magnetic_order": "none"}, "notes_on_the_results": {"notes": ["By Löwdin's projections in the DFT code, Pt's d orbitals hold 9.18 electrons, and dxy + dx²−y² − (dxz + dyz)/2 − dz² is −0.14, with z along the axis of Vzz. These counts move charge from anions to cations, so they compare only between sites with like neighbours, and to about 0.03 electron. A positive imbalance makes Vzz more positive, but uneven p orbitals, which aren't counted, often outweigh it.", "The gradient at Pt is what is left of large parts that cancel.", "At Mg, Al1 and Al2, a coarser mesh of k-points may change the gradient by up to a quarter, or by 0.04 × 10²¹ V/m² where it is small.", "Where the asymmetry is near 1, Vzz's sign and axis say little."]}, "run_times": {"this_property": ["r²SCAN single point with electric field gradients (7 atoms, 3,600 k-points): 55 s on 4 vCPUs (AMD EPYC).", "r²SCAN single point with electric field gradients on a coarser k-mesh as a check (7 atoms, 1,680 k-points): 68 s on 4 vCPUs (Intel Xeon).", "r²SCAN single point (7 atoms, 800 k-points): 10 s on 16 vCPUs (AMD EPYC).", "Together these used 11 vCPU-minutes."]}}